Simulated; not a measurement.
{"formula": "SrRh2Zn3", "space_group": "Cmcm", "property": "Bader charges", "method": {"name": "r²SCAN, with Bader's analysis of the density", "program": "our DFT code", "known_error": "In our tests on over 100 crystals, our DFT code's and VASP's mean charges of an element differed by 0.01 e in the median, and by about 0.3 e at most, in perchlorates, where our DFT code's match a calculation with all the electrons."}, "notes": ["Sites are numbered by element in the order of the structure's list, and are given only where an element's atoms differ by 0.05 e or more.", "A Bader charge is not an oxidation state: in a salt it's usually smaller, and in an alloy it also counts how the atoms share the space.", "Our own script averages the atoms' charges, and gives any maximum of the density on a bond between two like atoms of a non-metal or metalloid to those atoms.", "Electrons between the atoms, as in an electride, count as an atom's unless the density has a maximum there."], "caution": "The crystal's structure or ground state is in some doubt; see the notes after the results.", "values": {"mean_charges_e": {"Sr": 1.39, "Rh": -0.83, "Zn": 0.09}, "charges_of_unlike_sites_e": {"Zn1": 0.17, "Zn2": 0.05}, "mean_basin_volumes_Å3": {"Sr": 19.6, "Rh": 21.5, "Zn": 16.1}}, "structure": {"cell": {"a": 9.743, "b": 7.893, "c": 5.768}, "sites": [["Sr", "4c", 0, 0.1601, 0.25], ["Rh", "8e", 0.2912, 0, 0], ["Zn", "4c", 0, 0.5517, 0.25], ["Zn", "8g", 0.196, 0.7698, 0.25]], "relaxed_in": "r²SCAN", "starting_structure": "a calculated one from the Alexandria database"}, "ground_state": {"method": "r²SCAN", "program": "our DFT code", "energy_above_hull_meV_per_atom": 0, "magnetic_order": "none"}, "notes_on_the_results": {"notes": ["The remaining notes are on the crystal's structure and ground state.", "Learned potentials relaxed some other structures of this formula and put them higher, and DFT didn't calculate them, so one may still be lower."]}, "run_times": {"this_property": ["Our DFT code, r²SCAN single point with Bader charges (12 atoms, 420 k-points): 15 s on 16 vCPUs (AMD EPYC)."]}}